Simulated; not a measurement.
{"formula": "HfTiMn2", "space_group": "P4/mmm", "property": "orbital make-up of the electronic states", "method": {"name": "r²SCAN, with Löwdin's projections of the states", "program": "our DFT code", "known_error": "In our tests on 61 crystals, our DFT code and VASP agreed within 0.05 eV on a centre and 1 point on a share nine times in ten, but another choice of orbitals often changes a share by 10 to 60% of itself, and typically moves a centre by 0.1 eV, or by 0.3 for an early metal's d and 0.7 for a metal's p."}, "notes": ["Our DFT code projects the states on free atoms' orbitals, made orthogonal by Löwdin's method, and our own script averages over energy, so counts and shares are approximate.", "A shell's centre is the mean energy of the middle 80% of its filled states, over all its element's atoms, and its marks are the means around their 10% and 90% points. Its count includes its share of the bonds, so a formally empty shell has one too.", "Energies are from the Fermi level, and states are counted down to −12 eV, or −17 for Hf 5d and Ti 3d. A shell may have gaps between its marks, so its centre is a mean and needn't be a level. Weight in a distant band can pull a mark far out, and the centre too.", "Densities of states are of both spins, and are converged to about 5%, except beside narrow peaks and in dips. Those at the Fermi level are averaged over about 0.1 eV, so beside a steep edge they take in its tail.", "The rest of the states lies in shells that aren't named, such as most elements' outer s, or in no orbital, as between the atoms. Most metals' empty p shells aren't projected on, so their neighbours' counts and shares take in part of that weight.", "These states are calculated without spin–orbit coupling, which would split Hf 5d.", "The remaining notes are on the crystal's structure and ground state.", "r²SCAN can give a metal moments that are too large, or that the real one lacks, and can choose the wrong order.", "r²SCAN's large moments on Mn made several metals' volumes over 5% too large in our tests."], "structure": {"cell": {"a": 4.493, "c": 3.229}, "sites": [["Hf", "1a", 0, 0, 0], ["Ti", "1c", 0.5, 0.5, 0], ["Mn", "2e", 0, 0.5, 0.5]], "relaxed_in": "r²SCAN", "starting_structure": "a calculated one from the Alexandria database"}, "values": {"filled_shells": {"Hf 5d": {"electrons_per_atom": 3.3, "centre_eV": -2.15, "lower_mark_eV": -3.8, "upper_mark_eV": -0.4}, "Ti 3d": {"electrons_per_atom": 2.9, "centre_eV": -1.47, "lower_mark_eV": -3.3, "upper_mark_eV": -0.2}, "Mn 3d": {"electrons_per_atom": 5.7, "centre_eV": -2.28, "lower_mark_eV": -3.4, "upper_mark_eV": -0.5}}, "states_at_the_fermi_level_per_eV_per_atom": 1.31, "mean_states_per_eV_per_atom_in_ranges_from_the_fermi_level": {"−1.5 to 0 eV": 1.01, "−0.3 to 0 eV": 1.5, "0 to 0.3 eV": 1.12, "0 to 1.5 eV": 0.87}, "shares_at_the_fermi_level_percent": {"Mn 3d": 42, "Ti 3d": 23, "Hf 5d": 15, "the rest": 19}, "states_at_the_fermi_level_per_eV_per_atom_of_its_element": {"Hf 5d": 0.79, "Ti 3d": 1.23, "Mn 3d": 1.11}}, "ground_state": {"method": "r²SCAN", "program": "our DFT code", "energy_above_hull_meV_per_atom": 111, "magnetic_order": "ferrimagnetic"}, "notes_on_the_results": {"notes": ["Within 1.5 eV of the Fermi level the density of states, per eV and atom and averaged over about 0.1 eV, is highest (1.54) at −0.15 eV. It stays above half of that from −0.72 to +0.88 eV. Within 1.5 eV of the Fermi level it is lowest (0.59) at +1.05 eV."]}, "run_times": {"this_property": ["Our DFT code, r²SCAN single point with density of states (4 atoms, 704 k-points, 4,500-point k-mesh for the density of states, spin-polarised): 1.8 min on 4 vCPUs (Intel Xeon)."]}}